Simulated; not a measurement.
{"formula": "MnMoO4", "space_group": "C2/m", "property": "magnetic ordering temperature, exchange couplings and magnons", "method": {"name": "r²SCAN+U (U = 1.7 eV on Mn and 2.7 eV on Mo) fit to collinear orders' energies, with a classical Monte Carlo", "program": "The DFT code and UppASD 6.0.2", "known_error": "On oxides and fluorides with a U it was mostly too low, and came within a quarter of the measured ordering temperature for 7 of 9 in our first test but only 1 of 11 in a second, where it gave 0.1 to 2 times the measured one, and it was far too high for a ferromagnetic iodide."}, "notes": ["The couplings are from the energies of collinear orders, with the relaxed crystal held. 26 runs were made, in cells of up to 48 atoms. The k-meshes have 18 to 36 points.", "The magnons are from linear spin-wave theory without anisotropy.", "The Curie–Weiss temperature is much rougher than an ordering temperature, and can have the wrong sign where couplings compete.", "A coupling's neighbours are the number of such pairs that an atom of its first site has, on average.", "With the same couplings, quantum spins S would have mean-field and Curie–Weiss temperatures (S + 1)/S times as large as these classical ones.", "With a U the couplings and magnons may still be too strong. Classical spins order too low, which can hide that in the temperature.", "An element's sites are numbered as they come in the structure.", "The remaining notes are on the crystal's structure and ground state.", "A real form can lie above another if it is made at high pressure or temperature. DFT can also misrank two forms, as r²SCAN puts rutile above anatase, and hcp Co above bcc.", "In our tests on oxides of divalent Mn or Ni, the gap in r²SCAN with a U was mostly too narrow, by up to 1.8 eV.", "r²SCAN+U can choose the wrong magnetic order, or give one to a crystal that really has none."], "values": {"neel_temperature_K": 14, "mean_field_temperature_K": 24, "curie_weiss_temperature_K": -6.9, "model_keeps_the_order": true, "magnon_bandwidth_meV": 3.8, "fastest_magnon_speed_km_per_s": 1.1, "slowest_magnon_speed_km_per_s": 0.37, "mean_spins_with_what_they_induce_μB": {"Mn1": 5.0, "Mn2": 5.0}, "chief_couplings": [{"pair": "Mn1–Mn2", "distance_Å": 3.37, "neighbours": 2, "spins": "parallel", "J_meV": 1.49}, {"pair": "Mn1–Mn2", "distance_Å": 5.48, "neighbours": 2, "spins": "opposed", "J_meV": -0.29}, {"pair": "Mn1–Mn2", "distance_Å": 5.62, "neighbours": 2, "spins": "parallel", "J_meV": -0.16}, {"pair": "Mn1–Mn2", "distance_Å": 5.85, "neighbours": 2, "spins": "opposed", "J_meV": -0.31}, {"pair": "Mn1–Mn1", "distance_Å": 3.5, "neighbours": 1, "spins": "parallel", "J_meV": 0.99}, {"pair": "Mn1–Mn1", "distance_Å": 5.42, "neighbours": 2, "spins": "opposed", "J_meV": -0.27}, {"pair": "Mn1–Mn1", "distance_Å": 6.03, "neighbours": 1, "spins": "parallel", "J_meV": -0.3}, {"pair": "Mn1–Mn1", "distance_Å": 7.1, "neighbours": 4, "spins": "opposed", "J_meV": -0.36}, {"pair": "Mn2–Mn2", "distance_Å": 5.14, "neighbours": 2, "spins": "parallel", "J_meV": -0.78}, {"pair": "Mn2–Mn2", "distance_Å": 5.24, "neighbours": 1, "spins": "opposed", "J_meV": -1.26}, {"pair": "Mn2–Mn2", "distance_Å": 5.95, "neighbours": 1, "spins": "opposed", "J_meV": -0.54}, {"pair": "Mn2–Mn2", "distance_Å": 7.1, "neighbours": 4, "spins": "opposed", "J_meV": -0.27}, {"pair": "Mn2–Mn2", "distance_Å": 7.17, "neighbours": 2, "spins": "opposed", "J_meV": -0.38}]}, "measured": ["The measured magnetic order is antiferromagnetic, at 5.5 K, by neutron diffraction, on a powder (doi:10.1524/zkri.1994.209.12.936).", "The measured Néel temperature is 10.7 K (quoted by the paper “Magnetic cluster excitations in the antiferromagnetic phase of a-MnMoO₄”).", "A real order can be non-collinear, or repeat over a longer distance than any of the few arrangements that are calculated.", "Measured: Curie-Weiss temperature -31 K (single crystal, Curie-Weiss fit above 30 K).", "Measured: Néel temperature 13 K (single crystal)."], "structure": {"cell": {"a": 10.531, "b": 9.528, "c": 7.174, "beta": 106.48}, "sites": [["Mn", "4g", 0, 0.1835, 0], ["Mn", "4i", 0.2058, 0, 0.3628], ["Mo", "4h", 0, 0.2501, 0.5], ["Mo", "4i", 0.2696, 0, 0.9057], ["O", "4i", 0.1424, 0, 0.0367], ["O", "4i", 0.1995, 0, 0.652], ["O", "8j", 0.0419, 0.1531, 0.3094], ["O", "8j", 0.1361, 0.348, 0.03], ["O", "8j", 0.1378, 0.3539, 0.6073]], "relaxed_in": "r²SCAN+U (U = 1.7 eV on Mn and 2.7 eV on Mo)", "starting_structure": "a measured one from the Crystallography Open Database"}, "ground_state": {"method": "r²SCAN+U", "program": "dft", "energy_above_hull_meV_per_atom": 17, "magnetic_order": "antiferromagnetic"}, "notes_on_the_results": {"notes": ["They are fitted to E = −Σ J e·e over pairs of unit vectors, so a positive J favours parallel spins. There are 16 couplings, out to 7.3 Å, which take in those of longer bonds. Of the couplings, 3 are too small to tell from none, and taken as none. The fit misses the energies by 0.04 meV per spin, where those energies span 5.5 meV per spin.", "All of one atom's couplings add up to: Mn1 +6.54, Mn2 +5.96 meV. In such a sum each counts as positive where it favours this order. In the model, parallel spins lie 4.0 meV per spin above this order, with the structure held.", "In the model this order is stable against every small turn, so no spiral, canting or other order lies lower.", "The remaining notes are on the crystal's structure and ground state.", "The crystal lies 17 meV per atom above another structure of this formula, one from the Materials Project in space group P2/c."]}, "run_times": {"this_property": ["r²SCAN+U single point, 26 runs (spin-polarised): from 6 s (24 atoms, 36 k-points) to 29 s (48 atoms, 20 k-points) on 16 vCPUs (AMD EPYC), summing to 8.5 min.", "UppASD, classical Heisenberg Monte Carlo temperature scan with the model's ground state and spin waves (8 spins and 68 couplings per cell, supercells of some thousands of spins): 18 s on 16 vCPUs (Intel Xeon).", "Together these used 2.4 vCPU-hours."]}}